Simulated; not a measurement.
{"formula": "MgF2", "space_group": "P4_2/mnm", "property": "a dopant's or impurity's charge states, levels and formation energy", "of": {"defect": "La on Mg's site"}, "series": ["Guests on Mg's site in MgF2 (P4_2/mnm)", "La on Mg's site in different crystals"], "results": {"r²SCAN": {"method": {"name": "r²SCAN supercell at one k-point, searched from several starting structures in PBEsol, corrected for its size, and set against HSE06's band edges, with the energies of the states that are stable or nearly so from a larger supercell of 192 atoms", "program": "VASP 6.6.1 for the supercells and the alignment of the band edges, and our DFT code for the host's permittivities, gap in HSE06 and competing phases, with our own scripts for the search, the relaxations and the size correction", "known_error": "As it's run here, 16 levels of single donors were 0.12 eV from measured ones on average, or 39% of their mean depth. It gave no value for 4 more, which may be the harder ones. The tests of the method as it's run here weren't blind: the calculation, and our rules for which values count, were refined after results on those cases had been seen, though nothing was fitted to them. With earlier builds and no larger supercell, a blind test missed our pass mark on 20 donors, whose depths were 0.15 eV from measured ones on average (75% of the mean depth). Formation energies were checked only for 8 interstitial 3d metals in Si, and were 0.43 eV (16%) from measured ones on average, and mostly too low.", "formation_energies": "They are VASP's, all raised by 0.02 eV, which is our DFT code's difference from it on single points at a charge of +1, each with its own elements. That is because VASP's PAW files here are lighter."}, "values": {"host_band_gap_in_HSE06_eV": 9.47, "stable_charges": [1, 0], "further_charges_may_be_stable": true, "transition_levels": [{"charges": "+1/0", "above_valence_band_eV": null, "below_conduction_band_eV": null}], "formation_energy_with_fermi_level_at_valence_band_top_eV": {"+1": -4.9, "0": null}, "formation_energy_with_fermi_level_in_mid_gap_eV": -0.17, "growth_for_these_energies": {"favours_the_defect": "most", "chemical_potentials_from_elements_at_0_K_eV": {"La": -0.74, "Mg": 0.0}, "in_equilibrium_with": ["elemental Mg", "solid LaF₃ from the Materials Project"]}, "unpaired_electrons": {"+1": 0, "0": 1}}, "bader_charges": {"method": "Bader's partition of r²SCAN's density in our DFT code, on VASP's structures and spins, in units of e. They are usually much smaller than formal charges.", "by_the_cell's_charge": {"+1": {"guest": 2.37, "atom_that_it_replaces": 1.8, "nearest_neighbours": [{"element": "F", "count": 6, "mean_charge": -0.84, "in_the_perfect_crystal": -0.9}]}}}, "second_code": {"method": "Our DFT code repeated the stable states in r²SCAN as single points on VASP's structures and spins, with its own PAW files and its own energies of the elements. It then searched each for a lower electronic state, with the spin free and the atoms held. The structures, the band edges, any change in a larger supercell and any hydrogen-like estimate are taken from the first calculation, so those aren't checked. For a localised carrier only the closed shell at its structure was repeated, since its energy is taken from that.", "formation_energy_from_the_elements_in_mid_gap": {"VASP_eV": -0.93, "dft_eV": -0.91, "difference_as_percent": 1.9}, "search_by_charge": {"+1": "It found no state more than 0.05 eV lower."}}}, "HSE06": {"method": {"name": "HSE06 supercell at one k-point, with the atoms relaxed from where r²SCAN left them after a search in PBEsol, and also from where the other hybrid did, and corrected for its size, with r²SCAN's changes of energy in a larger supercell of 192 atoms", "program": "Our DFT code, after the semilocal runs in VASP 6.6.1, with our own scripts for the search, the relaxations and the size correction", "known_error": "As it's run here, 19 levels of single donors were 0.10 eV from measured ones on average, or 32% of their mean depth. It gave no value for 1 more, which may be the harder ones. The tests of the method as it's run here weren't blind: the calculation, and our rules for which values count, were refined after results on those cases had been seen, though nothing was fitted to them. With an earlier build of VASP, no larger supercell and the atoms held, a blind test missed our pass mark on 20 donors, whose depths were 0.13 eV from measured ones on average (59% of the mean depth)."}, "values": {"host_band_gap_eV": 9.47, "stable_charges": null, "transition_levels": [{"charges": "+1/0", "above_valence_band_eV": null, "below_conduction_band_eV": null}]}}, "DD-RSH-CAM": {"method": {"name": "DD-RSH-CAM supercell at one k-point, with the atoms relaxed from where r²SCAN left them after a search in PBEsol, and corrected for its size, with r²SCAN's changes of energy in a larger supercell of 192 atoms", "program": "Our DFT code, after the semilocal runs in VASP 6.6.1, with our own scripts for the search, the relaxations and the size correction", "known_error": "As it's run here, 20 levels of single donors were 0.15 eV from measured ones on average, or 50% of their mean depth, and mostly too deep. The tests of the method as it's run here weren't blind: the calculation, and our rules for which values count, were refined after results on those cases had been seen, though nothing was fitted to them. With an earlier build of VASP, no larger supercell and the atoms held, a blind test missed our pass mark on 17 donors, whose depths were 0.19 eV from measured ones on average (79% of the mean depth)."}, "values": {"host_band_gap_eV": 14.21, "stable_charges": null, "transition_levels": [{"charges": "+1/0", "above_valence_band_eV": null, "below_conduction_band_eV": null}, {"charges": "0/-1", "above_valence_band_eV": null, "below_conduction_band_eV": null}, {"charges": "-1/-2", "above_valence_band_eV": null, "below_conduction_band_eV": null}, {"charges": "-2/-3", "above_valence_band_eV": null, "below_conduction_band_eV": null}]}}}, "agreement": "This defect has settled charges or levels only in r²SCAN, so no other functional confirms them.", "formation_energy_from_the_elements_in_mid_gap": {"about": "The guest comes from its element at 0 K, and any atom that it replaces returns to its own, so no compound limits their chemical potentials. The Fermi level is in the middle of HSE06's gap, and each method has its own lowest charge there. The elements have r²SCAN's structures and magnetic orders in each method, but for weak moments and moves worth under 0.05 eV, and any change that r²SCAN found in a larger supercell is added in each. Unless it's noted otherwise, the r²SCAN and rev-vdW-DF2 values are VASP's, shifted by our DFT code's difference from it on single points in r²SCAN. The HSE06 value comes from the same code and supercells as its levels, with no dispersion forces. The rev-vdW-DF2 value comes from single points in VASP on r²SCAN's structures and spins, at each charge within 0.5 eV of the lowest in r²SCAN. HSE06's and rev-vdW-DF2's formation energies haven't been checked against measurements. HSE06's value rests on elemental La, and a hybrid is poorly suited to a metal with partly filled d bands.", "r²SCAN": {"program": "VASP, shifted towards our DFT code", "charge": 1, "energy_eV": -0.91}, "HSE06": {"program": "our DFT code", "charge": 1, "energy_eV": -0.96, "by_charge_with_fermi_level_at_valence_band_top_eV": {"+1": -5.69}}, "rev-vdW-DF2": {"program": "VASP, shifted towards our DFT code", "charge": 1, "energy_eV": -0.57}, "agreement": {"on_the_sign": "they agree", "spread_eV": 0.39, "spread_as_percent_of_the_mean_size": 48}}, "explaining_quantities": {"about": "These are for the first supercell, and the charges that came out stable, except those whose energy is only an estimate. Each functional relaxes from the last one's structure, and stops once it's predicted to gain under 8 meV more (16 in r²SCAN, after its first step), so distances may be a few hundredths of an Å off its own minimum, or still the last one's. One k-point can split bonds that should be equal, by as much as 6% for a soft centre in a narrow gap, and so a splitting of that size doesn't show a real distortion. A guest's move off its site may be false too. Orbitals are Kohn–Sham ones at the supercell's one k-point, which misses the band edges, and count from that functional's own valence-band top with no correction for the cell's charge, so they aren't transition levels. The nearest atoms needn't all be bonded.", "host_band_edges_on_r²SCAN's_structure_with_the_mean_potentials_aligned": {"r²SCAN": {"valence_band_top_eV": 0.0, "conduction_band_bottom_eV": 8.05}, "HSE06": {"valence_band_top_eV": -1.13, "conduction_band_bottom_eV": 8.34}}, "host_static_permittivity_in_r²SCAN_principal_values": [4.6, 5.4, 5.4], "r²SCAN": {"moments_and_shares": "within VASP's atomic spheres", "nearest_atoms_of_the_replaced_atom_Å": {"F": [1.98, 1.98, 1.99, 1.99, 1.99, 1.99]}, "by_charge": {"+1": {"nearest_atoms_Å": {"F": [2.26, 2.26, 2.26, 2.26, 2.35, 2.35]}, "guest_off_its_site_Å": 0.31, "largest_move_of_a_host_atom_Å": 0.47, "the_cell's_moment_μB": 0, "highest_filled_orbital": {"eV": -0.14, "percent_on_the_guest": 0}, "lowest_empty_orbital": {"eV": 7.22, "percent_on_the_guest": 100}}, "0": {"is_settled": false, "nearest_atoms_Å": {"F": [2.34, 2.36, 2.41, 2.41, 2.45, 2.45]}, "guest_off_its_site_Å": 0.15, "largest_move_of_a_host_atom_Å": 0.53, "percent_of_the_trapped_carrier_on_the_guest": 100}}}, "HSE06": {"moments_and_shares": "Hirshfeld's and Voronoi's, in our DFT code", "nearest_atoms_of_the_replaced_atom_Å": {"F": [1.98, 1.98, 1.99, 1.99, 1.99, 1.99]}, "by_charge": {"+1": {"is_settled": false, "nearest_atoms_Å": {"F": [2.25, 2.26, 2.26, 2.26, 2.34, 2.34]}, "guest_off_its_site_Å": 0.3, "largest_move_of_a_host_atom_Å": 0.46, "the_cell's_moment_μB": 0, "highest_filled_orbital": {"eV": -0.14, "percent_on_the_guest": 0}, "lowest_empty_orbital": {"eV": 9.93, "percent_on_the_guest": 16}}, "0": {"is_settled": false, "nearest_atoms_Å": {"F": [2.27, 2.29, 2.38, 2.38, 2.39, 2.4]}, "guest_off_its_site_Å": 0.02, "largest_move_of_a_host_atom_Å": 0.43, "the_cell's_moment_μB": 1, "moment_on_the_guest_μB": 0.59, "highest_filled_orbital": {"eV": 8.65, "percent_on_the_guest": 47}, "lowest_empty_orbital": {"eV": 10.07, "percent_on_the_guest": 4}}}}, "DD-RSH-CAM": {"moments_and_shares": "Hirshfeld's and Voronoi's, in our DFT code", "nearest_atoms_of_the_replaced_atom_Å": {"F": [1.99, 1.99, 1.99, 1.99, 1.99, 1.99]}, "by_charge": {"+1": {"is_settled": false, "nearest_atoms_Å": {"F": [2.25, 2.25, 2.26, 2.26, 2.34, 2.34]}, "guest_off_its_site_Å": 0.28, "largest_move_of_a_host_atom_Å": 0.44, "the_cell's_moment_μB": 0, "highest_filled_orbital": {"eV": -0.14, "percent_on_the_guest": 0}, "lowest_empty_orbital": {"eV": 14.65, "percent_on_the_guest": 18}}, "0": {"is_settled": false, "nearest_atoms_Å": {"F": [2.3, 2.3, 2.4, 2.4, 2.4, 2.4]}, "guest_off_its_site_Å": 0.01, "largest_move_of_a_host_atom_Å": 0.45, "the_cell's_moment_μB": 1, "moment_on_the_guest_μB": 0.66, "highest_filled_orbital": {"eV": 10.53, "percent_on_the_guest": 54}, "lowest_empty_orbital": {"eV": 14.81, "percent_on_the_guest": 4}}, "-1": {"is_settled": false, "nearest_atoms_Å": {"F": [2.26, 2.3, 2.31, 2.36, 2.42, 2.43]}, "guest_off_its_site_Å": 0.34, "largest_move_of_a_host_atom_Å": 1.0, "the_cell's_moment_μB": 0, "highest_filled_orbital": {"eV": 10.03, "percent_on_the_guest": 21}, "lowest_empty_orbital": {"eV": 14.93, "percent_on_the_guest": 13}}, "-2": {"is_settled": false, "nearest_atoms_Å": {"F": [2.31, 2.37, 2.38, 2.45, 2.46, 2.48]}, "guest_off_its_site_Å": 0.39, "largest_move_of_a_host_atom_Å": 0.98, "the_cell's_moment_μB": 1, "moment_on_the_guest_μB": 0.52, "highest_filled_orbital": {"eV": 10.47, "percent_on_the_guest": 39}, "lowest_empty_orbital": {"eV": 14.9, "percent_on_the_guest": 21}}, "-3": {"is_settled": false, "nearest_atoms_Å": {"F": [2.39, 2.41, 2.43, 2.51, 2.51, 2.58]}, "guest_off_its_site_Å": 0.53, "largest_move_of_a_host_atom_Å": 1.25, "the_cell's_moment_μB": 2, "moment_on_the_guest_μB": 0.93, "highest_filled_orbital": {"eV": 10.62, "percent_on_the_guest": 40}, "lowest_empty_orbital": {"eV": 14.89, "percent_on_the_guest": 17}}}}}, "structure": {"host": {"relaxed_in": "r²SCAN", "relaxed_by": "our DFT code", "cell": {"a": 4.619, "c": 3.045}, "sites": [["Mg", "2a", 0, 0, 0], ["F", "4f", 0.303, 0.303, 0]], "starting_structure": "a measured one from the Crystallography Open Database"}, "defect_in_r²SCAN": {"supercell_vectors_Å": [[9.239, 0.0, -3.045], [0.0, 4.619, -9.134], [4.619, 9.239, 0.0]], "the_16_nearest_atoms_from_the_guest_by_charge_Å": {"+1": [["F", 1.86, 1.27, -0.01], ["F", -1.35, -1.82, 0.0], ["F", -0.83, 0.78, 1.95], ["F", -0.82, 0.78, -1.96], ["F", 1.13, -1.15, -1.71], ["F", 1.13, -1.15, 1.71], ["F", -1.08, 2.74, 0.0], ["F", -2.81, 1.03, 0.0], ["Mg", 0.24, -0.26, -3.24], ["Mg", 0.23, -0.26, 3.24], ["Mg", -2.21, 2.14, -1.61], ["Mg", -2.21, 2.15, 1.61], ["F", 1.63, 1.17, 3.02], ["F", 1.66, 1.15, -3.02], ["F", -1.21, -1.65, 3.02], ["F", -1.2, -1.66, -3.04]], "0, not settled": [["F", 1.85, 1.44, -0.02], ["F", -1.56, -1.78, -0.01], ["F", -1.0, 0.91, 1.99], ["F", -0.97, 0.91, -2.01], ["F", 1.08, -1.13, 1.89], ["F", 1.08, -1.13, -1.89], ["F", -1.28, 2.94, -0.01], ["Mg", 0.07, -0.14, 3.22], ["Mg", 0.09, -0.14, -3.23], ["F", -3.04, 1.19, -0.01], ["F", 3.22, -1.46, -0.02], ["F", 1.45, -3.23, -0.01], ["Mg", -2.32, 2.21, -1.6], ["Mg", -2.33, 2.23, 1.58], ["F", 1.5, 1.29, 3.03], ["F", 1.54, 1.27, -3.04]]}}}, "notes": {"on all the methods": ["Charges from +1 to −3 were calculated, in a supercell of 78 atoms whose images lie 9.7 Å apart. There, at one mean-value k-point, away from Γ, VASP relaxed 31 defect structures with PBEsol, and then, with r²SCAN, the best at each charge that the defect held. A relaxation stops, often at its first step in the second functional, once it is predicted to gain under 4 meV more in the first or 8 meV in the second (16 after its first step), and that gain is counted. One that runs out of steps may have up to 50 meV left. The size correction (after Kumagai and Oba) uses a static permittivity of 4.6 to 5.4 by axis. Of the structures in PBEsol, 4 began from random distortions, at a charge of +1. Where PBEsol left other forms near the best there, the lowest few were relaxed in r²SCAN too. Last, one in PBEsol began from the best structure of a nearby charge. That stage found no clearly lower state that is counted. Since the first supercell's size can decide between close structures, one more of them, at a charge of +1, was relaxed in r²SCAN in a larger one too. No clearly lower state came of that.", "Only the nearest neighbours are listed, so longer bonds may be left out.", "Every value leaves out spin–orbit coupling, which in r²SCAN hardly changes the host's gap.", "The host was relaxed with its symmetry kept. On a coarser k-mesh that both codes took, VASP's gap with the supercell's PAW files differs from our DFT code's in HSE06 by −0.035 eV (−0.4%), and in DD-RSH-CAM by −0.087 eV (−0.6%). The conduction-band bottom is set by our DFT code's gap, so depths below it from VASP's cells would change by as much against VASP's own.", "DD-RSH-CAM's share of exact exchange comes from the electronic permittivity in r²SCAN, and wasn't made self-consistent. Fitted to the screening in the random-phase approximation on r²SCAN's bands, its inverse range is 1.53 Å⁻¹.", "The search can still miss a lower structure. In 91 settled defects of a random sample, twelve further random starting structures at each charge that they held lowered the least energy at some Fermi level by over 0.1 eV in 11, in r²SCAN's first supercell. The median of those falls was 0.4 eV (17% of the gap), and the largest 1.9 eV. Counting unstable charges too, 27 of 424 states fell by over 0.1 eV. This record's values include no such further random structures.", "To scale any error here, 0.1 eV is 1.1% of this crystal's gap in HSE06. The tests and other runs of ours that the methods' notes cite mostly used earlier builds of the programs."], "on r²SCAN": ["Aligned by the mean electrostatic potential, HSE06's valence-band top lies 1.13 eV below r²SCAN's, and its conduction-band bottom 0.29 eV above r²SCAN's, whose gap is 8.05 eV with the supercell's settings. Unless it is said below, a deep level stays put while those edges move, so its depth changes by that edge's shift.", "With r²SCAN, VASP also relaxed the states that are stable or nearly so in a larger supercell, of 192 atoms whose images lie 13.1 Å apart, and corrected them likewise. That changed their energies by +0.02 eV at +1 and −0.03 eV at 0 with the electron trapped. The results include those changes, while the structures and the relaxation that follows a capture are the first cell's. Any other charge takes the change of the nearest one that was repeated without a trapped carrier. Counting from the valence-band top, the first cell alone gave (+1/0) at 6.39 eV. Not all of that is settled.", "It isn't known whether the defect can turn negative.", "At a charge of +1, it has 6 F at 2.26 to 2.35 Å, where Mg had 6 F at 1.99 Å, and lies 0.3 Å off the site. At a charge of 0 the defect has the localised electron. 100% of its orbital is on one La. The La's 8 bonds to F, of 2.26 to 3.00 Å, lengthen by between 0.09 and 0.26 Å.", "The following capture's numbers are only for information, and aren't settled, since the energy of one of its two charges isn't. At a charge of 0 the defect can capture a hole from the valence-band top, which frees 6.34 eV. The atoms then move, by 2.8 amu^½ Å in mass-weighted distance, and give 1.51 eV to phonons, so the emission peaks at 4.82 eV. Of that relaxation, 0.65 eV is the correction for the cell's size, mostly for the ions' polarisation beyond it. The motion and its forces are only those within the cell. By the forces that set off that motion, the phonons' mean energy is 60 meV, and so the Huang–Rhys factor is 25. That makes the band 0.71 eV wide at half its height in the cold, and 0.78 eV at 300 K. The two states' parabolas cross 3.8 eV up, which is the classical barrier to capture without light. Any error in HSE06's gap passes into these energies.", "At a charge of −3 at least one starting structure didn't settle, or moved atoms too far out for this cell, and is left out. Where La has a partly filled d or f shell, its levels are less sure, since r²SCAN misplaces such a shell.", "At a charge of 0 the electron settles on La, whose empty 4f levels r²SCAN puts too low, so that charge's energy and levels aren't settled.", "These numbers aren't settled, and are only for information. With the Fermi level at the valence-band top, the formation energy came out at 1.44 eV at a charge of 0. A localised carrier's energy is from an orbital of the distorted cell without it, and moves with its band edge from r²SCAN to HSE06. Counted from the valence-band top, the runs put the level (+1/0) at 6.34 eV.", "With the Fermi level at the valence-band top, the formation energy is 13.47 eV at a charge of −1, 23.75 eV at −2 and 34.53 eV at −3. By these runs those charges are never stable, and in a larger cell the defect may not keep them.", "F₂ is taken as no richer than at 1000 K and 1 bar, and all else is at 0 K. With the Fermi level less than 4.90 eV above the valence-band top its energy is below zero, so it would form until it had pushed the Fermi level back.", "The supercell's shape and volume were held, and the strain around this La reaches its images, so the formation energies may be too high or too low.", "HSE06 often makes so wide a gap too narrow, by a few tenths of an eV or, in the widest, by over 2 eV, so levels may lie further from one edge or both than is given, and one just inside the true gap may be missed. The edges' error also passes into the formation energies of charged states, and of those with a shallow or localised carrier.", "The chemical potentials rest on energies at 0 K in r²SCAN, by our DFT code, of the elements, the host and any competing phases, each relaxed within its symmetry and searched for lower magnetic states in small cells. Those phases were picked from lists of known and predicted crystals by earlier calculations and learned potentials' estimates, so one may have been missed. Unmeasured cells that seem to be only the host with a little of the guest weren't counted."], "on HSE06": ["Our DFT code then relaxed the perfect cell and seven of the defect's structures in HSE06, on the same lattice. The perfect cell's atoms hardly moved. The valence-band top and the gap of 9.47 eV are HSE06's by our DFT code for the crystal's own cell, whose atoms were relaxed likewise, but on a k-mesh and with its symmetry kept. That hardly changed the gap.", "The study in r²SCAN has these doubts. At a charge of 0 the electron settles on La, whose empty 4f levels r²SCAN puts too low, so that charge's energy and levels aren't settled. The hybrid started only from its structures and what those became in the other hybrid, so a level beside a charge of 0 isn't settled here either.", "At each structure's end our DFT code searched for a lower electronic state, with the net spin free. The atoms were held in that search, so it can miss a state that is lower only once they have moved. For the states that count it found none more than 0.03 eV lower.", "At a charge of −3 the defect was also relaxed from the structure and spin that it has in DD-RSH-CAM, which gave no clearly lower state that it holds tightly.", "With r²SCAN, VASP also relaxed the states that are stable or nearly so in a larger supercell, of 192 atoms whose images lie 13.1 Å apart, and corrected them likewise. That changed their energies by +0.02 eV at +1 and −0.03 eV at 0. HSE06 wasn't run in that cell, and its energies at those charges are given the same changes. Any other charge takes the change of the nearest one that was repeated without a trapped carrier. Where its own electron is spread and not trapped, that state takes the change of the one without it.", "As the Fermi level rises through the gap, the defect's charge seems to go from +1 to 0. (+1/0) isn't settled, and came out 8.83 eV above the valence-band top and 0.64 eV below the conduction-band bottom. No negative state was found to be stable in the gap (but no starting structure put a second electron into the first one's distortion).", "Counting from the valence-band top, the study from r²SCAN's energies, in the same gap, has (+1/0) at 6.34 eV. That study's energy at a charge of 0 isn't plain r²SCAN's, whose self-interaction tends to spread a carrier. The trapped electron's energy is taken from its orbital, as calculated in the same structure without that carrier. Not all of that study's levels are settled.", "At a charge of +1, it has 6 F at 2.25 to 2.34 Å, where Mg had 6 F at 1.99 Å, and lies 0.3 Å off the site. At a charge of 0, with one unpaired electron and 59% of the atoms' spin on one La, it has 6 F at 2.27 to 2.40 Å, where Mg had 6 F at 1.99 Å.", "At a charge of −1 it can rearrange, but the best such structure that was found misses being stable by 0.10 eV where it comes nearest: it has 6 F at 2.25 to 2.42 Å, where Mg had 6 F at 1.99 Å, and lies 0.4 Å off the site, and one F atom has moved 1.0 Å away from the defect's site.", "The defect's own relaxation in HSE06 gained 0.00 eV at +1, 0.30 eV at 0, 0.03 eV at −1, 0.02 eV at −2 and 0.02 eV at −3. With self-interaction taken out, the study in r²SCAN traps an electron 3.13 eV from the conduction-band bottom, at a charge of 0. Methods can differ by half an eV or more on such a carrier, even on one structure.", "The following capture's numbers are only for information, and aren't settled, since its level isn't. At a charge of 0 the defect can capture a hole from the valence-band top, which frees 8.83 eV. The atoms then move, by 4.5 amu^½ Å in mass-weighted distance, and give 1.46 eV to phonons, so the emission peaks at 7.37 eV. Of that relaxation, 0.67 eV is the correction for the cell's size, mostly for the ions' polarisation beyond it. The motion and its forces are only those within the cell. By the forces that set off that motion, the phonons' mean energy is 56 meV, and so the Huang–Rhys factor is 26. That makes the band 0.67 eV wide at half its height in the cold, and 0.76 eV at 300 K. The two states' parabolas cross 9.3 eV up, which is the classical barrier to capture without light. Any error in HSE06's gap passes into these energies.", "At a charge of −3 at least one starting structure didn't settle, or moved atoms too far out for this cell, and is left out. Where La has a partly filled d or f shell, its levels are less sure, since its starting structures and spins come from semilocal functionals, and a hybrid too can misplace such a shell.", "HSE06 often makes so wide a gap too narrow, by a few tenths of an eV or, in the widest, by over 2 eV, so levels may lie further from one edge or both than is given, and one just inside the true gap may be missed."], "on DD-RSH-CAM": ["Our DFT code then relaxed the perfect cell and six of the defect's structures in DD-RSH-CAM, on the same lattice. The perfect cell's atoms moved by up to 0.01 Å, which gained 0.03 eV, and the defect's structures were given the same moves beforehand. The valence-band top and the gap of 14.21 eV are DD-RSH-CAM's by our DFT code for the crystal's own cell, whose atoms were relaxed likewise, but on a k-mesh and with its symmetry kept. That widened the gap by 0.01 eV. DD-RSH-CAM's share of exact exchange falls from 100% at short range to 51% at long range, which is the inverse of the crystal's electronic permittivity, and is half way between at 0.3 Å.", "The study in r²SCAN has these doubts. At a charge of 0 the electron settles on La, whose empty 4f levels r²SCAN puts too low, so that charge's energy and levels aren't settled. The hybrid started only from its structures, so a level beside a charge of 0 isn't settled here either.", "At each structure's end our DFT code searched for a lower electronic state, with the net spin free. The atoms were held in that search, so it can miss a state that is lower only once they have moved. For the states that count it found none more than 0.03 eV lower.", "With r²SCAN, VASP also relaxed the states that are stable or nearly so in a larger supercell, of 192 atoms whose images lie 13.1 Å apart, and corrected them likewise. That changed their energies by +0.02 eV at +1 and −0.03 eV at 0. DD-RSH-CAM wasn't run in that cell, and its energies at those charges are given the same changes. Any other charge takes the change of the nearest one that was repeated without a trapped carrier. Where its own electron is spread and not trapped, that state takes the change of the one without it.", "As the Fermi level rises through the gap, the defect's charge seems to go from +1 to 0, then −1, then −2, then −3. (+1/0) isn't settled, and came out 12.08 eV above the valence-band top and 2.13 eV below the conduction-band bottom. (0/−1) isn't settled, and came out 13.28 eV above the valence-band top and 0.93 eV below the conduction-band bottom. (−1/−2) isn't settled, and came out 13.77 eV above the valence-band top and 0.44 eV below the conduction-band bottom. (−2/−3) isn't settled, and came out 14.14 eV above the valence-band top and 0.07 eV below the conduction-band bottom.", "Counting from the valence-band top, the study from r²SCAN's energies, in HSE06's gap of 9.5 eV, has (+1/0) at 6.34 eV. That puts (+1/0) 3.13 eV below HSE06's conduction-band bottom. That study's energy at a charge of 0 isn't plain r²SCAN's, whose self-interaction tends to spread a carrier. The trapped electron's energy is taken from its orbital, as calculated in the same structure without that carrier. Not all of that study's levels are settled.", "At a charge of +1, it has 6 F at 2.25 to 2.34 Å, where Mg had 6 F at 1.99 Å, and lies 0.3 Å off the site. At a charge of 0, with one unpaired electron and 66% of the atoms' spin on one La, it has 6 F at 2.30 to 2.40 Å, where Mg had 6 F at 1.99 Å. At a charge of −1, it has 6 F at 2.26 to 2.43 Å, where Mg had 6 F at 1.99 Å, and lies 0.3 Å off the site, and one F atom has moved 1.0 Å away from the defect's site. At a charge of −2, with one unpaired electron and 49% of the atoms' spin on one La, it has 6 F at 2.31 to 2.48 Å, where Mg had 6 F at 1.99 Å, and lies 0.4 Å off the site, and 2 F atoms have moved 1.0 Å off their sites. At a charge of −3, with two unpaired electrons and 46% of the atoms' spin on one La, it has 6 F at 2.39 to 2.58 Å, where Mg had 6 F at 1.99 Å, and lies 0.5 Å off the site, and 2 F atoms have moved 1.2 Å off their sites.", "The defect's own relaxation in DD-RSH-CAM gained 0.02 eV at +1, 0.25 eV at 0, 0.05 eV at −1, 0.07 eV at −2 and 0.14 eV at −3. With self-interaction taken out, the study in r²SCAN traps an electron 3.13 eV from the conduction-band bottom, at a charge of 0. Methods can differ by half an eV or more on such a carrier, even on one structure.", "The following capture's numbers are only for information, and aren't settled, since its level isn't. At a charge of 0 the defect can capture a hole from the valence-band top, which frees 12.08 eV. The atoms then move, by 4.2 amu^½ Å in mass-weighted distance, and give 1.60 eV to phonons, so the emission peaks at 10.49 eV. Of that relaxation, 0.71 eV is the correction for the cell's size, mostly for the ions' polarisation beyond it. The motion and its forces are only those within the cell. By the forces that set off that motion, the phonons' mean energy is 60 meV, and so the Huang–Rhys factor is 27. That makes the band 0.73 eV wide at half its height in the cold, and 0.80 eV at 300 K. The two states' parabolas cross 17.2 eV up, which is the classical barrier to capture without light. Any error in DD-RSH-CAM's gap passes into these energies.", "At a charge of −3 at least one starting structure didn't settle, or moved atoms too far out for this cell, and is left out. Where La has a partly filled d or f shell, its levels are less sure, since its starting structures and spins come from semilocal functionals, and a hybrid too can misplace such a shell. That near the conduction-band bottom, and at so high a charge, (−2/−3) may not lie in the gap at all, given the error of the correction for the cell's size.", "No starting structure put a second electron into the first one's distortion, so a state with two may lie lower than any here, which would deepen its level or add one.", "In our tests on seven alkali halides, DD-RSH-CAM's gap was within 0.45 eV of the measured one in five, and 0.8 and 1.3 eV too wide in the two fluorides. So this gap may be too wide, and levels may lie nearer one edge or both than is given.", "This La has its usual valence at a charge of +1, so at −2 and −3 the last electrons may be trapped on the host's atoms beside it."]}, "run_times": ["HSE06 single point, with a search for lower states, in our DFT code, 2 runs (78 atoms): 104 to 225 s each on 8 vCPUs (AMD EPYC).", "HSE06 relaxation, with a search for lower states, in our DFT code, 9 runs (78 atoms): 119 to 2,059 s each on 8 vCPUs (AMD EPYC, Intel Xeon).", "HSE06 band edges of the host in our DFT code (6 atoms): 5 s on 16 vCPUs (AMD EPYC).", "HSE06 relaxation of the host's own cell in our DFT code (6 atoms): 10 s on 8 vCPUs (AMD EPYC).", "HSE06 band edges of the host in our DFT code (6 atoms): 11 s on 8 vCPUs (AMD EPYC).", "DD-RSH-CAM single point, with a search for lower states, in our DFT code, 2 runs (78 atoms): 546 to 601 s each on 8 vCPUs (AMD EPYC, Intel Xeon).", "DD-RSH-CAM relaxation, with a search for lower states, in our DFT code, 8 runs (78 atoms): 270 to 7,082 s each on 8 vCPUs (AMD EPYC, Intel Xeon).", "DD-RSH-CAM band edges of the host in our DFT code (6 atoms): 10 s on 16 vCPUs (AMD EPYC).", "DD-RSH-CAM relaxation of the host's own cell in our DFT code (6 atoms): 80 s on 8 vCPUs (Intel Xeon).", "DD-RSH-CAM band edges of the host in our DFT code (6 atoms): 14 s on 8 vCPUs (AMD EPYC).", "HSE06 single point of a reference in our DFT code, 2 runs (2 to 4 atoms): 24 to 67 s each on 8 vCPUs (AMD EPYC).", "r²SCAN single point, with a search for lower states, in our DFT code, 3 runs (78 atoms): 30 to 40 s each on 8 vCPUs (AMD EPYC, Intel Xeon).", "r²SCAN single point of a reference in our DFT code, 2 runs (2 to 4 atoms): 4 to 20 s each on 8 vCPUs (AMD EPYC, Intel Xeon)."]}